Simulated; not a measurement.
{"formula": "La4GaTeSe2", "space_group": "P2/m", "property": "Bader charges", "method": {"name": "r²SCAN+rVV10, with Bader's analysis of the density", "program": "our DFT code", "known_error": "In our tests on over 100 crystals, our DFT code's and VASP's mean charges of an element differed by 0.01 e in the median, and by about 0.3 e at most, in perchlorates, where our DFT code's match a calculation with all the electrons."}, "notes": ["Sites are numbered by element in the order of the structure's list, and are given only where an element's atoms differ by 0.05 e or more.", "A Bader charge is not an oxidation state: in a salt it's usually smaller, and in an alloy it also counts how the atoms share the space.", "Our own script averages the atoms' charges, and gives any maximum of the density on a bond between two like atoms of a non-metal or metalloid to those atoms.", "Electrons between the atoms, as in an electride, count as an atom's unless the density has a maximum there.", "The values leave out spin–orbit coupling."], "structure": {"cell": {"a": 7.641, "b": 4.343, "c": 7.744, "beta": 108.77}, "sites": [["La", "2m", 0.2577, 0, 0.7658], ["La", "2n", 0.2526, 0.5, 0.243], ["Ga", "1a", 0, 0, 0], ["Te", "1f", 0, 0.5, 0.5], ["Se", "1e", 0.5, 0.5, 0], ["Se", "1g", 0.5, 0, 0.5]], "relaxed_in": "r²SCAN+rVV10", "starting_structure": "a calculated one from the Alexandria database"}, "values": {"mean_charges_e": {"La": 1.51, "Ga": -1.75, "Te": -1.4, "Se": -1.45}, "charges_of_unlike_sites_e": {"Se1": -1.49, "Se2": -1.42}, "mean_basin_volumes_Å3": {"La": 24.4, "Ga": 36.9, "Te": 40.5, "Se": 34.1}}, "ground_state": {"method": "r²SCAN+rVV10", "program": "our DFT code", "energy_above_hull_meV_per_atom": 50, "magnetic_order": "none"}, "run_times": {"this_property": ["Our DFT code, r²SCAN+rVV10 single point with Bader charges (8 atoms, 384 k-points): 18 s on 16 vCPUs (AMD EPYC)."]}}